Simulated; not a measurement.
{"formula": "CrRu3", "space_group": "P6_3/mmc", "property": "optical response and colour of a metal", "method": {"name": "r²SCAN", "program": "dft", "known_error": "In our tests on 21 metals, its reflectance near 633 nm missed the measured one by 4 percentage points in the median, but by 19 to 28 in copper, TiN and AuAl₂, and in an earlier test by 38 in VN."}, "notes": ["The spectrum is that of independent particles, without local fields or spin–orbit coupling. The free electrons' damping isn't calculated, but taken as 0.1 eV. The transitions between bands are smeared by 0.1 eV, and their lifetimes, which would smooth peaks and dips, are left out.", "A reflectance is a flat surface's at normal incidence, and the colour is that of its mirror reflection in daylight. They and ε are means over polarisations. The film is free-standing and has that mean ε, and the sunlight is AM1.5G. The sphere is far smaller than the wavelength, and a value for a range is a mean over photon energy.", "These are the figures of the magnetic order that is given, and can change much with that order. The plasma energy and colour can be far off if the moments are false.", "The lowest plasmon is taken as the first energy at which ε₁ rises through zero with an ε₂ under 2, or under 5 if that zero is sharp. The strongest peak of energy loss can lie far higher. Over 8 eV ε₁ often grazes zero, so the plasmon can be many eV wide, and another zero could have counted. Its energy hasn't been tested against measurement.", "The remaining notes are on the crystal's structure and ground state.", "r²SCAN puts the magnetic metals Cr, Fe and Co too low in energy beside many of their compounds, so one that has been made can seem unstable, most of all where that element is among its competing phases.", "r²SCAN can give a metal moments that are too large, or that the real one lacks, and can choose the wrong order."], "structure": {"cell": {"a": 5.392, "c": 4.26}, "sites": [["Cr", "2c", "1/3", "2/3", 0.25], ["Ru", "6h", 0.8322, 0.6644, 0.25]], "relaxed_in": "r²SCAN", "starting_structure": "a calculated one, made by putting other elements into a structure from the Materials Project or the Crystallography Open Database and relaxing it with the learned potential PET-OMat"}, "values": {"unscreened_plasma_energy_of_free_electrons_eV": 5.15, "least_unscreened_plasma_energy_over_polarisations_eV": 4.72, "polarisation_of_plasmon_and_onset": "along c", "lowest_plasmon_eV": 10.53, "interband_onset_eV": null, "reflectance_percent": {"450 nm": 69, "550 nm": 68, "633 nm": 66, "650 nm": 65}, "permittivity_at_633_nm": {"ε1": 14, "ε2": 56}, "interband_ε2": {"0.5 eV": 126, "0.75 eV": 67, "1 eV": 39, "1.25 eV": 36, "1.5 eV": 41, "2 eV": 57, "3 eV": 36, "5 eV": 8.6}, "colour_CIELAB": {"L*": 86, "a*": -1, "b*": -1, "C*": 1}, "sunlight_absorbed_by_an_opaque_piece_percent": 32, "daylight_through_a_10_nm_film_percent": 6, "width_of_hyperbolic_range_eV": 0.0, "absorption_of_a_small_sphere_in_water_um2_per_um3": {"400 to 700 nm": 5.5, "700 to 1350 nm": 3.0}, "mean_interband_ε2_from_800_to_2500_nm": 54}, "ground_state": {"method": "r²SCAN", "program": "dft", "energy_above_hull_meV_per_atom": 41, "magnetic_order": "ferrimagnetic"}, "notes_on_the_results": {"notes": ["The free electrons' plasma energy is 5.15 eV (4.7 across c and 5.9 along c). The plasmon is given for light polarised along c, where the crystal conducts best. That polarisation's ε₁ first rises through zero at 1.47 eV, but with an ε₂ of 38 that is too damped to count as a plasmon. The lowest zero that is sharp, or has little loss, is the plasmon at 10.53 eV.", "Up to 8 eV, the mean ε₂ of the transitions between bands has a local peak of 58 at 2.0 eV. For light polarised along c, the ε₂ of the transitions between bands is already over 1 at 0.3 eV, the lowest energy that is looked at, so no onset is given. A clear window, in which it stays under 1 just above the plasmon, is looked for only where the plasmon lies under 5 eV.", "At 633 nm, depending on the polarisation, it reflects 67% across c and 64% along c, a contrast of 3 points.", "The absorption of a small sphere of it in water has no strong, clear peak between 0.5 and 5 eV, but rises to 35 μm² per μm³ by 5 eV. The sphere's plasmon needs ε₁ near −3.5 and a small ε₂.", "From 1.04 eV to 1.47 eV, ε₁ is negative for one polarisation and positive for another, and that is the widest of several such stretches. But to count as hyperbolic it has to be larger in size than ε₂ in both, and no such range is 0.05 eV wide. Within that stretch it comes nearest at 1.23 eV, where ε is 12 + 36i across c and −13 + 40i along c."]}, "run_times": {"this_property": ["r²SCAN single point with independent-particle optics (8 atoms, 972 k-points, 139 bands, k·p interpolation between the k-points, spin-polarised): 2.7 min on 4 vCPUs (AMD EPYC)."]}}